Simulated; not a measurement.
{"formula": "Co4Ga3Ge", "space_group": "P4/mmm", "property": "surface energy and work function", "of": {"face": "(1 1 0)", "termination": "Co4Ga3Ge, with Co4Ga3Ge at 2.03 Å beneath it as cut"}, "method": {"name": "r²SCAN on a slab", "program": "dft", "known_error": "In our r²SCAN tests on four faces of Fe and Ni, work functions were 0.25 to 1.0 eV too low, and Fe's mean surface energy matched measurement; other magnets' are untested."}, "notes": ["The slab was started in the crystal's magnetic order, and no other was tried at the face.", "The surface stress is rough: in our test on one face of a metal, it went from 0.8 to 1.9 N/m with the mesh and the thickness.", "The moments are sizes, for each element's outermost atoms, however deep those lie. Each is within a sphere whose radius is about 0.4 of its atom's shortest bond, so a change in that bond at the face changes the value by that alone.", "The slab is bare and stoichiometric. A learned potential (PET-OMat) chose its cut and starting positions, from which r²SCAN relaxed it. A reconstruction may have been missed, and no other thickness was tried.", "The remaining notes are on the crystal's structure and ground state.", "r²SCAN puts the magnetic metals Cr, Fe and Co too low in energy beside many of their compounds, so one that has been made can seem unstable, most of all where that element is among its competing phases.", "r²SCAN can give a metal moments that are too large, or that the real one lacks, and can choose the wrong order."], "caution": "The crystal's structure or ground state is in some doubt; see the notes after the results.", "structure": {"cell": {"a": 2.87, "c": 11.392}, "sites": [["Co", "2g", 0, 0, 0.1241], ["Co", "2g", 0, 0, 0.3782], ["Ga", "1c", 0.5, 0.5, 0], ["Ga", "2h", 0.5, 0.5, 0.2476], ["Ge", "1d", 0.5, 0.5, 0.5]], "relaxed_in": "r²SCAN", "starting_structure": "a calculated one from the Alexandria database", "slab": {"atoms": 48, "thickness_A": 12.2, "surface_cell": {"a": 4.06, "b": 11.39, "gamma": 90.0}}}, "values": {"surface_energy_J_per_m2": 1.37, "work_function_eV": 4.76, "tensile_surface_stress_averaged_over_directions_N_per_m": 3.8, "outer_atoms_move_out_from_slab_middle_A": {"Co": -0.04, "Ga": 0.08, "Ge": 0.16}, "moment_within_spheres_of_topmost_atoms_μB": {"Co": {"least": 0.96, "greatest": 1.44}}, "their_moment_within_spheres_in_the_crystal_μB": {"Co": 0.78}}, "ground_state": {"method": "r²SCAN", "program": "dft", "energy_above_hull_meV_per_atom": 52, "magnetic_order": "ferrimagnetic", "kind_of_order_is_decided_in_this_method": false}, "notes_on_the_results": {"notes": ["The cut breaks 25.9 Co–Ga (2.47 to 2.52 Å), 17.3 Co–Co (2.87 Å), 13.0 Ga–Ga (2.87 Å) and 8.6 Co–Ge (2.45 to 2.47 Å) bonds per nm², for the two new faces together.", "The remaining notes are on the crystal's structure and ground state.", "The magnetic order is undecided, since the lowest states are too close to rank with confidence.", "In its magnetic order, a distortion shifts atoms by up to 0.01 Å, which is averaged out in the structure that is given."]}, "run_times": {"this_property": ["The learned potential PET-OMat, first guess at the structure, which DFT may not use (8 atoms): 9 s on 4 vCPUs (AMD EPYC).", "The learned potential PET-OMat, screening and relaxations of candidate slabs, 3 runs (at most 96 atoms): from 28 s (1 face) to 3.3 min (15 faces) on 16 vCPUs (AMD EPYC), summing to 4.4 min.", "r²SCAN relaxation in a fixed cell, 4 runs (spin-polarised, cell with vacuum): from 33 s (16 atoms, 81 k-points, 4 steps) to 4.0 min (48 atoms, 36 k-points, 6 steps) on 16 vCPUs (AMD EPYC), summing to 8.3 min.", "r²SCAN single point, 6 runs (spin-polarised): from 34 s (16 atoms, 196 k-points, cell with vacuum) to 4.9 min (48 atoms, 70 k-points, cell with vacuum) on 16 vCPUs (AMD EPYC), summing to 10 min.", "Together these used 6.2 vCPU-hours.", "These runs were for 3 cuts of its faces together."]}}